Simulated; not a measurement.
{"formula": "Hf2Cr4Ge3C3", "space_group": "C2/c", "property": "orbital make-up of the electronic states", "method": {"name": "r²SCAN, with Löwdin's projections of the states", "program": "our DFT code", "known_error": "In our tests on 61 crystals, our DFT code and VASP agreed within 0.05 eV on a centre and 1 point on a share nine times in ten, but another choice of orbitals often changes a share by 10 to 60% of itself, and typically moves a centre by 0.1 eV, or by 0.3 for an early metal's d and 0.7 for a metal's p."}, "notes": ["Our DFT code projects the states on free atoms' orbitals, made orthogonal by Löwdin's method, and our own script averages over energy, so counts and shares are approximate.", "A shell's centre is the mean energy of the middle 80% of its filled states, over all its element's atoms, and its marks are the means around their 10% and 90% points. Its count includes its share of the bonds, so a formally empty shell has one too.", "Energies are from the Fermi level, and states are counted down to −17 eV. A shell may have gaps between its marks, so its centre is a mean and needn't be a level. Weight in a distant band can pull a mark far out, and the centre too.", "Densities of states are of both spins, and are converged to about 5%, except beside narrow peaks and in dips. Those at the Fermi level are averaged over about 0.1 eV, so beside a steep edge they take in its tail.", "The rest of the states lies in shells that aren't named, such as most elements' outer s, or in no orbital, as between the atoms. Most metals' empty p shells aren't projected on, so their neighbours' counts and shares take in part of that weight.", "These states are calculated without spin–orbit coupling, which would split Hf 5d.", "The remaining notes are on the crystal's structure and ground state.", "r²SCAN puts the magnetic metals Cr, Fe and Co too low in energy beside many of their compounds, so one that has been made can seem unstable, most of all where that element is among its competing phases.", "r²SCAN can give a metal moments that are too large, or that the real one lacks, and can choose the wrong order."], "structure": {"cell": {"a": 9.219, "b": 5.32, "c": 12.874, "beta": 103.79}, "sites": [["Hf", "8f", 0.0464, 0.0818, 0.8933], ["Cr", "8f", 0.1107, 0.4141, 0.0819], ["Cr", "8f", 0.2239, 0.4181, 0.4181], ["Ge", "4e", 0, 0.5113, 0.25], ["Ge", "8f", 0.2028, 0.1187, 0.2498], ["C", "4c", 0.25, 0.25, 0], ["C", "8f", 0.0854, 0.2561, 0.5]], "relaxed_in": "r²SCAN", "starting_structure": "a calculated one from the Open Quantum Materials Database"}, "values": {"filled_shells": {"Hf 5d": {"electrons_per_atom": 3.0, "centre_eV": null, "lower_mark_eV": null, "upper_mark_eV": -1.0}, "Cr 3d": {"electrons_per_atom": 5.0, "centre_eV": -2.79, "lower_mark_eV": -6.4, "upper_mark_eV": -0.7}, "Ge 4s": {"electrons_per_atom": 1.4, "centre_eV": -9.29, "lower_mark_eV": -12.1, "upper_mark_eV": -4.4}, "Ge 4p": {"electrons_per_atom": 2.9, "centre_eV": -4.03, "lower_mark_eV": null, "upper_mark_eV": -1.3}, "C 2p": {"electrons_per_atom": 3.3, "centre_eV": -4.52, "lower_mark_eV": -6.2, "upper_mark_eV": -2.4}}, "states_at_the_fermi_level_per_eV_per_atom": 0.47, "mean_states_per_eV_per_atom_in_ranges_from_the_fermi_level": {"−1.5 to 0 eV": 0.48, "−0.3 to 0 eV": 0.33, "0 to 0.3 eV": 0.54, "0 to 1.5 eV": 0.63}, "shares_at_the_fermi_level_percent": {"Cr 3d": 64, "Hf 5d": 15, "Ge 4p": 13, "C 2p": 4, "Ge 4s": 1, "the rest": 3}, "states_at_the_fermi_level_per_eV_per_atom_of_its_element": {"Hf 5d": 0.42, "Cr 3d": 0.89, "Ge 4s": 0.019, "Ge 4p": 0.25, "C 2p": 0.074}}, "ground_state": {"method": "r²SCAN", "program": "our DFT code", "energy_above_hull_meV_per_atom": 47, "magnetic_order": "antiferromagnetic"}, "notes_on_the_results": {"notes": ["Part of Hf 5d lies far down, among the s bands, which pull its lower mark down to −10.2 eV, and can pull its centre too, which comes out at −4.06 eV, so neither is given as a value.", "Part of Ge 4p lies far down, among the s bands, which pull its lower mark down to −8.8 eV, so that isn't given as a value.", "Within 1.5 eV of the Fermi level the density of states, per eV and atom and averaged over about 0.1 eV, is highest (0.94) at the lower end of that range. Within 1.5 eV of the Fermi level it is lowest (0.27) at −0.35 eV."]}, "run_times": {"this_property": ["Our DFT code, r²SCAN single point with density of states (24 atoms, 192 k-points, 1,350-point k-mesh for the density of states, spin-polarised): 7.7 min on 16 vCPUs (AMD EPYC)."]}}